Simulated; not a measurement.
{"formula": "CsHgBr2", "space_group": "I-42m", "property": "orbital make-up of the electronic states", "method": {"name": "r²SCAN+rVV10, with Löwdin's projections of the states", "program": "our DFT code", "known_error": "In our tests on 61 crystals, our DFT code and VASP agreed within 0.05 eV on a centre and 1 point on a share nine times in ten, but another choice of orbitals often changes a share by 10 to 60% of itself, and typically moves a centre by 0.1 eV, or by 0.3 for an early metal's d and 0.7 for a metal's p."}, "notes": ["Our DFT code projects the states on free atoms' orbitals, made orthogonal by Löwdin's method, and our own script averages over energy, so counts and shares are approximate.", "A shell's centre is the mean energy of the middle 80% of its filled states, over all its element's atoms, and its marks are the means around their 10% and 90% points. Its count includes its share of the bonds, so a formally empty shell has one too.", "Energies are from the valence-band top, and states are counted down to −17 eV. A shell may have gaps between its marks, so its centre is a mean and needn't be a level. Weight in a distant band can pull a mark far out, and the centre too.", "The shares of the highest filled and the lowest empty state are means over any states that are degenerate with them. Those within 0.3 eV can differ, since a flatter band nearby can outweigh that state.", "The empty d shell of Cs isn't projected on, so the other atoms' shares take in part of that weight.", "These states are calculated without spin–orbit coupling, which would split Br 4p, Cs 5p and Hg 5d."], "caution": "Some of these results are doubtful; see the notes after them.", "values": {"filled_shells": {"Cs 5p": {"electrons_per_atom": 6.0, "centre_eV": -7.64, "lower_mark_eV": -7.8, "upper_mark_eV": -7.4}, "Hg 5d": {"electrons_per_atom": 10.0, "centre_eV": -6.25, "lower_mark_eV": -7.1, "upper_mark_eV": -5.3}, "Br 4p": {"electrons_per_atom": 5.7, "centre_eV": -2.03, "lower_mark_eV": -3.9, "upper_mark_eV": -1.3}}, "shares_within_0.3_eV_of_the_valence_band_top_percent": {"Br 4p": 55, "Hg 5d": 4, "the rest": 41}, "shares_within_0.3_eV_of_the_conduction_band_bottom_percent": {"Br 4p": 29, "Hg 5d": 2, "the rest": 69}, "shares_of_the_highest_filled_state_percent": {"Br 4p": 55, "Hg 5d": 3, "the rest": 42}, "shares_of_the_lowest_empty_state_percent": {"Br 4p": 30, "Hg 5d": 3, "the rest": 67}}, "structure": {"cell": {"a": 7.892, "c": 9.617}, "sites": [["Cs", "4c", 0, 0.5, 0], ["Hg", "4e", 0, 0, 0.1372], ["Br", "8i", 0.2132, 0.2132, 0.2739]], "relaxed_in": "r²SCAN+rVV10", "starting_structure": "a calculated one from the Alexandria database"}, "ground_state": {"method": "r²SCAN+rVV10", "program": "our DFT code", "energy_above_hull_meV_per_atom": 36, "magnetic_order": "none"}, "notes_on_the_results": {"notes": ["The highest energy at which Cs 5p holds most of the states is −7.48 eV, and the next band begins 0.05 eV above that.", "The rest of the states lies in shells that aren't named, such as most elements' outer s, or in no orbital, as between the atoms. At the valence-band top and conduction-band bottom it is so large that the named shells are a poor description. Most metals' empty p shells aren't projected on, so their neighbours' counts and shares take in part of that weight.", "The remaining notes are on the crystal's structure and ground state.", "The crystal's relaxation began in space group Cm with 8 atoms in the primitive cell, and ended within 0.03 Å of the higher symmetry of space group I-42m.", "At its size, the gap in r²SCAN+rVV10 is typically 20 to 40% too narrow, by our tests, and can be under half the real one."]}, "run_times": {"this_property": ["Our DFT code, r²SCAN+rVV10 single point with density of states (8 atoms, 80 k-points, 810-point k-mesh for the density of states): 53 s on 16 vCPUs (Intel Xeon)."]}}